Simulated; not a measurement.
{"formula": "HfSi", "space_group": "Pnma", "property": "dilute substitutional solute", "of": {"solute": "B", "on_the_site_of": "Si"}, "method": {"name": "r²SCAN supercell, relaxed in a fixed cell and corrected for its strain", "program": "dft", "known_error": "In pure non-magnetic metals, plain r²SCAN missed 22 measured heats of solution by 0.13 eV on average and up to 0.5, 32 changes of volume by 0.6 Å³ and up to 3.8, with transition metals' the worst, and 18 bindings with a vacancy by 0.07 eV and up to 0.2, and all three heats at saturation were 0.3 to 0.7 eV too high; no compound was checked."}, "notes": ["One atom of B took the place of one of Si in a supercell of 48 atoms that repeats every 9.4 Å, and the atoms were relaxed in the fixed cell.", "The values leave out spin–orbit coupling."], "structure": {"cell": {"a": 6.868, "b": 3.772, "c": 5.226}, "sites": [["Hf", "4c", 0.1755, 0.25, 0.1257], ["Si", "4c", 0.043, 0.25, 0.6392]], "relaxed_in": "r²SCAN", "starting_structure": "a measured one from the Crystallography Open Database"}, "values": {"replaces": "Si", "heat_of_solution_from_its_element_eV": -0.26, "chemical_potential_of_the_replaced_atom_for_that_heat_from_its_element_eV": -0.93, "heat_of_solution_at_saturation_eV": 0.95, "change_of_volume_Å3_per_solute_atom": -7.9}, "ground_state": {"method": "r²SCAN", "program": "dft", "energy_above_hull_meV_per_atom": 0, "magnetic_order": "none"}, "notes_on_the_results": {"notes": ["Its heat of solution on Si is −0.26 eV, counted from α-rhombohedral B (space group R-3m), so dissolving it gives off heat. That is for the growth of the host that favours the solute most, with a chemical potential, counted from the element at 0 K, of −0.93 eV for Si, in equilibrium with solid Hf₃Si₂ from the Materials Project. At saturation the heat on Si is 0.95 eV, with chemical potentials, counted from the elements at 0 K, of −1.21 eV for B and −0.93 eV for Si, in equilibrium with solid HfB₂ from the Materials Project and solid Hf₃Si₂ from the Materials Project. The higher the heat at saturation, the less dissolves there. The other elements' sites weren't calculated, and may be cheaper.", "Relaxing moves the nearest atoms: 2 Si by 0.11 Å inwards; 7 Hf by 0.06 Å inwards on average. The B ends 0.06 Å off the site, and as nearest neighbours has 2 Si at 2.30 Å and 7 Hf at 2.62 to 2.84 Å. By the cell's stress and the host's bulk modulus, each atom of B would shrink the crystal by 7.9 Å³, or 47% of a mean atom's volume. For the fixed cell's strain, 0.02 eV has been taken off its energy there. This state has no moments, and no run started with one on the solute.", "No site between the atoms was calculated, and B usually prefers one in a metal. The cell was relaxed again after the B had been pushed 0.3 Å off its place, so that no symmetry could hold it. That gained no more than 0.02 eV. A lower form may still have been missed. Zero-point motion and the entropy of vibrations are left out."]}, "run_times": {"this_property": ["Choice of a supercell: 3 s on 16 vCPUs (AMD EPYC).", "r²SCAN single point (8 atoms, 1,080 k-points): 1.8 min on 16 vCPUs (AMD EPYC).", "r²SCAN single point, 2 runs (8 atoms, 1,080 k-points): 80 s to 3.5 min each on 4 vCPUs (Intel Xeon).", "r²SCAN relaxation in a fixed cell, 3 runs (48 atoms, 24 k-points): from 61 s (4 steps) to 72 s (5 steps) on 16 vCPUs (AMD EPYC), summing to 3.3 min.", "r²SCAN single point (48 atoms, 180 k-points): 4.5 min on 16 vCPUs (AMD EPYC).", "Together these used 2.9 vCPU-hours.", "Its runs, timed or not, include those on the perfect crystal, but not any shared ones behind its elements' energies and its competing phases."]}}